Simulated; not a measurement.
{"material": "Im-3m Mo(110) on Fd-3m NdPt₂(110)", "family": "joints between two conductors", "design": {"substrate": "NdPt2", "film": "Mo", "fit": 1}, "method": "One abrupt interface between two stoichiometric slabs in vacuum, at 0 K, with the film strained to the substrate. Indices are on the axes of each space group's standard setting. Each crystal was relaxed beforehand in r²SCAN+rVV10 in VASP. The learned potential PET-MAD ranked its faces and endings, and with D3 chose the arrangement, and but for magnetic metals and some other magnets set the film's thinning and inner displacements and each slab's far face, which DFT holds as they are. r²SCAN+rVV10 in our DFT code (PAW, 480 eV, dipole correction) relaxed up to 6 Å on each side of the interface, and the same atoms of each slab alone, for up to three pairs of endings. The values are those of the pair with the highest work of separation less the cost of its two cuts, which is the potential's less what the bare slabs gain in DFT.", "check_against_measurements": {"summary": "The works were compared with published values for 30 pairs. The 6 pairs of solid elements, whose values rest on estimated surface energies, were 0.27 J/m² off (root mean square), but the 24 of a metal on a carbide, nitride or boride, mostly measured as liquid drops and then raised by 28% (the median by which the solid metals' calculated surface energies exceed their liquids' measured surface tensions), were 1.3 J/m² too high on average, and their differences hardly beat predicting none (1.15 against 1.26 J/m²). The work functions of 41 faces, nearly all of elements, were 0.31 eV off, and 0.11 eV too low on average. Works between other compounds, and the distance, are unchecked. About a fifth of the library was added after this comparison: most of its magnets, ordered alloys and semimetals, every crystal of over 24 atoms, and those with Pr, Nd or a noble gas.", "properties": {"work of separation": {"bar": "missed, with an error in a change of 1.18 J/m², against a bar of 0.45 and 1.44 for predicting no change", "least_change_taken_as_resolved": "1.45 J/m²"}, "contact potential": {"bar": "missed, with an error in a change of 0.41 eV, against a bar of 0.30 and 0.82 for predicting no change", "least_change_taken_as_resolved": "0.45 eV"}}}, "warnings": ["The 4f electrons of Nd are held in the core, as for a trivalent atom, by pslibrary's PAW files with an added f projector that was set by agreement with VASP.", "Nothing tests how far the two crystals would react in time, or whether this interface could be grown. Other faces, endings or oxygen contents can give very different values."], "caution": "Some of these results are doubtful; see the notes after them.", "substrate": {"formula": "NdPt2", "space_group": "Fd-3m", "lattice_lengths_A": [7.74, 7.74, 7.74], "face": "(110)", "cells_in_the_ending": 1, "outer_planes_before_relaxing": "Pt₂, Nd₂Pt₂ at 1.4 Å, Pt₂ at 2.7 Å", "on_the_relaxed_bare_face": "each element's outermost atom lies at a depth of 0.0 Å for Nd and 0.2 Å for Pt", "bare_work_function_eV": 3.63}, "film": {"formula": "Mo", "space_group": "Im-3m", "lattice_lengths_A": [3.149, 3.149, 3.149], "face": "(110)", "cells_in_the_ending": 1, "outer_planes_before_relaxing": "Mo, Mo at 2.2 Å", "note": "The lattice lengths are the unstrained crystal's, and the bare levels the strained film's.", "bare_work_function_eV": 4.66}, "fit": "6 cells of Mo(110) on 1 of NdPt₂(110), with [1-1-1] along [1-10], in 42.4 Å² and 66 atoms; the film is strained by +0.4% and +0.4% in the plane and −0.2% along its normal", "values": {"work_of_separation_J_per_m2": 3.96, "shortest_distance_across_A": 2.48, "contact_potential_eV": 1.03}, "standard_errors": {}, "definitions": {"work_of_separation_J_per_m2": "The energy to part the interface into two relaxed slabs, with the film still strained.", "shortest_distance_across_A": "The shortest distance between an atom of the substrate and one of the film.", "contact_potential_eV": "The film's work function less the substrate's, on the bare faces that join."}, "search": ["the learned potential PET-MAD, with D3's dispersion, relaxed 30 placings of 3 pairs of endings, and has a work of separation of 3.90 J/m² for this one", "NdPt₂ ends, before relaxing and in one cell of its face, in Pt₂, Nd₂Pt₂ at 1.4 Å, Pt₂ at 2.7 Å", "the potential has no spin, and was given La in place of Nd"], "other_endings": ["in the same DFT with NdPt₂ ending in Pt, Nd₂Pt₂ at 1.4 Å, Pt₂ at 2.7 Å (the cut goes through a plane of Pt₂, and leaves it partly filled, with Pt), which ranks 0.35 J/m² behind: contact potential +0.69 eV and work of separation 3.55 J/m², with a bare work function of 3.97 eV for NdPt₂ and Mo–Pt nearest across (its joined cell's furthest atom, of Pt, moved 0.67 Å)", "in the same DFT with NdPt₂ ending in Nd₂Pt₂, Pt₂ at 1.4 Å, Nd₂Pt₂ at 2.7 Å, which ranks 0.68 J/m² behind: contact potential +1.60 eV and work of separation 3.31 J/m², with a bare work function of 3.07 eV for NdPt₂ and Mo–Pt nearest across (its joined cell's furthest atom, of Nd, moved 0.22 Å)"], "bonding": "shortest distance across 2.48 Å (Mo–Pt, the film's atom first); contacts within 1.17 times their covalent radii and 0.7 Å of both atoms' shortest: Mo–Pt 33.0 per nm² at 2.48–3.34 Å, Mo–Nd 9.4 per nm² at 3.38–3.44 Å", "structure": {"cell_A": [[5.473, 0.0, 0.0], [0.0, 7.74, 0.0], [0.0, 0.0, 38.4]], "symbols": "Nd Nd Pt Pt Pt Pt Nd Nd Pt Pt Pt Pt Nd Nd Pt Pt Pt Pt Nd Nd Pt Pt Pt Pt Nd Nd Pt Pt Pt Pt Mo Mo Mo Mo Mo Mo Mo Mo Mo Mo Mo Mo Mo Mo Mo Mo Mo Mo Mo Mo Mo Mo Mo Mo Mo Mo Mo Mo Mo Mo Mo Mo Mo Mo Mo Mo", "substrate_atoms": 30, "positions_from_the_learned_potential_A": [[0.0, 6.03, 6.55], [2.73, 3.66, 6.56], [4.11, 0.97, 7.1], [1.37, 0.97, 7.1], [2.74, 6.48, 7.75], [0.0, 3.2, 7.75], [2.74, 2.0, 9.56], [0.01, 7.67, 9.56], [1.38, 4.83, 9.43], [4.11, 4.84, 9.43], [0.0, 2.92, 10.85], [2.74, 6.75, 10.86], [0.0, 5.8, 12.26], [2.74, 3.87, 12.26], [4.1, 0.97, 12.26], [1.37, 0.97, 12.26], [2.74, 6.77, 13.62], [0.0, 2.9, 13.62], [2.74, 1.93, 15.06], [0.0, 0.01, 15.07], [1.37, 4.84, 15.05], [4.1, 4.84, 15.01], [5.45, 2.77, 16.34], [2.76, 6.91, 16.34], [0.11, 6.02, 17.87], [2.6, 3.67, 17.86], [4.09, 0.98, 18.11], [1.35, 0.98, 18.62], [2.95, 6.34, 18.92], [5.22, 3.35, 18.92], [0.43, 6.14, 31.85], [1.34, 4.85, 29.73], [0.43, 6.14, 27.51], [1.34, 4.85, 25.3], [0.42, 6.12, 23.06], [1.35, 4.84, 20.9], [1.34, 0.98, 31.85], [2.26, 7.43, 29.73], [1.34, 0.98, 27.51], [2.26, 7.42, 25.3], [1.34, 0.98, 23.14], [2.15, 7.48, 21.0], [2.25, 3.56, 31.85], [3.17, 2.27, 29.73], [2.25, 3.56, 27.51], [3.17, 2.27, 25.32], [2.27, 3.57, 23.06], [3.18, 2.21, 20.84], [3.17, 6.14, 31.85], [4.08, 4.85, 29.73], [3.16, 6.14, 27.51], [4.08, 4.85, 25.3], [3.18, 6.14, 23.09], [4.08, 4.84, 20.89], [4.08, 0.98, 31.85], [4.99, 7.43, 29.73], [4.08, 0.98, 27.51], [4.99, 7.42, 25.32], [4.08, 0.98, 23.03], [4.98, 7.48, 20.83], [4.99, 3.56, 31.85], [0.43, 2.27, 29.73], [4.99, 3.56, 27.51], [0.42, 2.27, 25.3], [4.98, 3.55, 23.09], [0.54, 2.2, 20.99]], "relaxed_positions_A": [[0.0, 6.03, 6.55], [2.73, 3.66, 6.56], [4.11, 0.97, 7.1], [1.37, 0.97, 7.1], [2.74, 6.48, 7.75], [0.0, 3.2, 7.75], [2.74, 2.0, 9.56], [0.01, 7.67, 9.56], [1.38, 4.83, 9.43], [4.11, 4.84, 9.43], [0.0, 2.92, 10.85], [2.74, 6.75, 10.86], [0.0, 5.8, 12.26], [2.74, 3.87, 12.26], [4.1, 0.97, 12.26], [1.37, 0.97, 12.26], [2.74, 6.77, 13.62], [0.0, 2.9, 13.62], [2.75, 1.93, 15.03], [-0.02, 0.01, 15.02], [1.37, 4.84, 15.01], [4.1, 4.84, 14.99], [5.47, 2.81, 16.29], [2.73, 6.87, 16.28], [0.12, 6.0, 17.83], [2.6, 3.7, 17.82], [4.09, 0.98, 17.85], [1.35, 0.98, 18.64], [2.96, 6.42, 18.86], [5.22, 3.28, 18.86], [0.44, 6.14, 31.82], [1.35, 4.84, 29.71], [0.44, 6.14, 27.49], [1.35, 4.85, 25.27], [0.43, 6.12, 23.02], [1.35, 4.84, 20.82], [1.35, 0.98, 31.82], [2.27, 7.42, 29.71], [1.35, 0.98, 27.49], [2.27, 7.42, 25.27], [1.35, 0.98, 23.09], [2.21, 7.47, 20.98], [2.27, 3.56, 31.82], [3.18, 2.26, 29.71], [2.26, 3.56, 27.49], [3.17, 2.27, 25.28], [2.27, 3.57, 23.02], [3.2, 2.23, 20.82], [3.18, 6.14, 31.82], [4.09, 4.84, 29.71], [3.17, 6.14, 27.49], [4.09, 4.85, 25.26], [3.18, 6.13, 23.06], [4.09, 4.84, 20.8], [4.09, 0.98, 31.82], [5.0, 7.42, 29.71], [4.09, 0.98, 27.49], [5.0, 7.42, 25.28], [4.09, 0.98, 23.03], [4.98, 7.46, 20.82], [5.0, 3.56, 31.82], [0.44, 2.26, 29.71], [5.0, 3.56, 27.49], [0.43, 2.27, 25.27], [4.99, 3.56, 23.06], [0.49, 2.21, 20.98]], "largest_force_eV_per_A": 0.026}, "notes_on_the_results": {"warnings": ["Alone, the slab of NdPt₂ has rearranged, moving an atom of Nd by 1.5 Å. Its bare levels are that slab's, and the work is measured against it."]}, "run_times": ["structure search with the learned potential PET-MAD and D3 (66 atoms): 185 s on 16 vCPUs (AMD EPYC).", "r²SCAN+rVV10 relaxation of a slab in our DFT code, 7 runs (30 to 66 atoms): 29 to 193 s each on 16 vCPUs (AMD EPYC).", "r²SCAN+rVV10 single point of a slab in our DFT code, 7 runs (30 to 66 atoms): 33 to 164 s each on 16 vCPUs (AMD EPYC, Intel Xeon)."]}